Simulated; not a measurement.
{"formula": "Cu8Al2Ge", "space_group": "C2/m", "property": "electric field gradients and quadrupole couplings", "method": {"name": "r²SCAN", "program": "dft", "known_error": "In our tests on 74 crystals, 83 quadrupole couplings of various elements lay typically 10% from the measured ones, and within 25% four times in five, though small ones can be far off."}, "notes": ["The gradients are for atoms at rest. Vzz is the tensor's principal value of largest size. A coupling is the size of eQVzz/h, for the isotope's tabulated quadrupole moment Q (Stone, IAEA, INDC(NDS)-0833, 2021). A site's number counts its element's sites in the structure's order."], "caution": "Some of these results are doubtful; see the notes after them.", "structure": {"cell": {"a": 12.995, "b": 3.723, "c": 5.829, "beta": 106.96}, "sites": [["Cu", "4i", 0.0921, 0, 0.4496], ["Cu", "4i", 0.1793, 0, 0.9085], ["Cu", "4i", 0.3585, 0, 0.8138], ["Cu", "4i", 0.4587, 0, 0.2752], ["Al", "4i", 0.2798, 0, 0.3538], ["Ge", "2a", 0, 0, 0]], "relaxed_in": "r²SCAN", "starting_structure": "a calculated one from the Alexandria database"}, "values": {"sites": {"Cu1": {"Vzz_1e21_V_per_m2": 1.85, "asymmetry": 0.41, "Vzz_axis": "at 48° to its shortest bond (to Al)", "isotope": "63Cu", "quadrupole_coupling_size_MHz": 9.85, "highest_NQR_line_MHz": 5.07}, "Cu2": {"Vzz_1e21_V_per_m2": 0.88, "asymmetry": 0.8, "Vzz_axis": "at 44° to its shortest bond (to Ge)", "isotope": "63Cu", "quadrupole_coupling_size_MHz": 4.69, "highest_NQR_line_MHz": 2.58}, "Cu3": {"Vzz_1e21_V_per_m2": -2.56, "asymmetry": 0.45, "Vzz_axis": "at 30° to its shortest bond (to Cu)", "isotope": "63Cu", "quadrupole_coupling_size_MHz": 13.6, "highest_NQR_line_MHz": 7.05}, "Cu4": {"Vzz_1e21_V_per_m2": 1.05, "asymmetry": 0.86, "Vzz_axis": "at 15° to its shortest bond (to Al)", "isotope": "63Cu", "quadrupole_coupling_size_MHz": 5.58, "highest_NQR_line_MHz": 3.12}, "Al": {"Vzz_1e21_V_per_m2": -0.29, "asymmetry": 0.95, "isotope": "27Al", "quadrupole_coupling_size_MHz": 1.04, "highest_NQR_line_MHz": 0.279}, "Ge": {"Vzz_1e21_V_per_m2": 1.55, "asymmetry": 0.5, "isotope": "73Ge", "quadrupole_coupling_size_MHz": 7.36, "highest_NQR_line_MHz": 1.2}}}, "ground_state": {"method": "r²SCAN", "program": "dft", "energy_above_hull_meV_per_atom": 42, "magnetic_order": "none"}, "notes_on_the_results": {"notes": ["At Cu2, a coarser mesh of k-points changes the gradient by 8%.", "By Löwdin's projections, Cu1's d orbitals hold 9.75 electrons, and dxy + dx²−y² − (dxz + dyz)/2 − dz² is +0.01, with z along the axis of Vzz; Cu3's d orbitals hold 9.74 electrons, and dxy + dx²−y² − (dxz + dyz)/2 − dz² is −0.03, with z along the axis of Vzz; Cu4's d orbitals hold 9.76 electrons, and dxy + dx²−y² − (dxz + dyz)/2 − dz² is +0.02, with z along the axis of Vzz. These counts move charge from anions to cations, so they compare only between sites with like neighbours, and to about 0.03 electron. A positive imbalance makes Vzz more positive, but uneven p orbitals, which aren't counted, often outweigh it.", "At Al and Ge, a coarser mesh of k-points may change the gradient by up to a quarter, or by 0.04 × 10²¹ V/m² where it is small.", "Where the asymmetry is near 1, Vzz's sign and axis say little."]}, "run_times": {"this_property": ["r²SCAN single point with electric field gradients, 2 runs (11 atoms): 36 s (768 k-points) and 67 s (1,440 k-points) on 16 vCPUs (Intel Xeon).", "r²SCAN single point (11 atoms, 768 k-points): 18 s on 16 vCPUs (AMD EPYC).", "Together these used 32 vCPU-minutes."]}}